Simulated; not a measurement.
{"formula": "Ba3ZrRu2O9", "space_group": "P6_3/mmc", "property": "magnetic ordering temperature, exchange couplings and magnons", "method": {"name": "r²SCAN linear response, with a classical Monte Carlo", "program": "The DFT code and UppASD 6.0.2", "known_error": "Our tests had too few crystals with such spins to give its error, but a weak ferromagnet's temperature can be over ten times too high."}, "notes": ["These values belong to the calculated collinear order, which may well not be the real one, and another order would have others.", "The spins are turned slightly, with all the electrons free to relax, and the energy is mapped on E = −Σ J e·e over pairs of unit vectors, so a positive J favours parallel spins.", "The response is on a k-mesh of 324 points, with 312 empty bands and a smearing of 0.1 eV.", "The model leaves out anisotropy, which can hold a collinear order against a small gain.", "The Curie–Weiss temperature is much rougher than an ordering temperature, and can have the wrong sign where couplings compete.", "A coupling's neighbours are the number of such pairs that an atom of its first site has, on average.", "An element's sites are numbered as they come in the structure.", "The remaining notes are on the crystal's structure and ground state.", "Without a U, r²SCAN can turn an insulating oxide or halide with moments into a metal.", "r²SCAN can give a metal moments that are too large, or that the real one lacks, and can choose the wrong order."], "caution": "Some of these results are doubtful; see the notes after them.", "values": {"curie_temperature_K": null, "mean_field_temperature_K": null, "curie_weiss_temperature_K": 34, "model_keeps_the_order": false, "magnon_bandwidth_meV": null, "mean_spins_with_what_they_induce_μB": {"Ru": 1.0}, "chief_couplings": [{"pair": "Ru–Ru", "distance_Å": 2.47, "neighbours": 1, "J_meV": 6.95}, {"pair": "Ru–Ru", "distance_Å": 5.75, "neighbours": 3, "J_meV": 4.38}, {"pair": "Ru–Ru", "distance_Å": 5.8, "neighbours": 6, "J_meV": -0.38}, {"pair": "Ru–Ru", "distance_Å": 6.31, "neighbours": 6, "J_meV": -1.25}, {"pair": "Ru–Ru", "distance_Å": 7.89, "neighbours": 6, "J_meV": -0.13}, {"pair": "Ru–Ru", "distance_Å": 9.8, "neighbours": 6, "J_meV": -0.2}]}, "structure": {"cell": {"a": 5.804, "c": 14.29}, "sites": [["Ba", "2b", 0, 0, 0.25], ["Ba", "4f", "1/3", "2/3", 0.0922], ["Zr", "2a", 0, 0, 0], ["Ru", "4f", "1/3", "2/3", 0.6637], ["O", "6h", 0.5105, 0.021, 0.25], ["O", "12k", 0.1704, 0.3408, 0.5833]], "relaxed_in": "r²SCAN", "starting_structure": "a measured one from the Crystallography Open Database"}, "ground_state": {"method": "r²SCAN", "program": "dft", "energy_above_hull_meV_per_atom": 6, "magnetic_order": "ferromagnetic", "kind_of_order_is_decided_in_this_method": false}, "notes_on_the_results": {"notes": ["An oxide or a halide without a gap is often a false metal, whose couplings can be far from the real crystal's.", "In this calculation it is a metal. The moment on O1 (0.11 μB) counts as induced, and not as a spin.", "All of one atom's couplings add up to: Ru +8.68 meV. The model fades them out between 7 and 14 Å, and each sum is of the faded ones, though the chief couplings are given whole.", "Cooled in UppASD, the model ends in another collinear order, 3.3 meV per spin below this order. That gain is 43.0% of the cooled state's energy. In that state the Ru–Ru pairs at 5.75 Å that are parallel in this order have a mean cosine of +0.33, and the Ru–Ru pairs at 6.31 Å that are parallel in this order have a mean cosine of −0.33.", "In a classical Monte Carlo (UppASD) the cooled state orders at 21 K, against 59 K in mean field. Since that state isn't the collinear order that was calculated, neither of its temperatures is given as a value. Couplings from small turns may not hold so far from the calculated order, so they suggest only that turning some spins would lower it. Moments this small change their size as they turn, which the model leaves out, so the temperatures may be wrong by a factor of two or more.", "The remaining notes are on the crystal's structure and ground state.", "The magnetic order is undecided, since the lowest states are too close to rank with confidence.", "The Ru ions lie on a symmetry axis and, by a rough count from the net moment, may have their d level partly filled. Uniform strains that split it led to no clearly lower state, but no run started from a Jahn–Teller distortion that alternates from ion to ion. So r²SCAN could have missed a gap that needs such a distortion, or an order of the orbitals or charges.", "The ground state leaves out spin–orbit coupling, which is strong on Ru, and can change or remove the moments, and with them the order and any gap."]}, "run_times": {"this_property": ["r²SCAN single point (30 atoms, 50 k-points, spin-polarised, light settings): 28 s on 4 vCPUs (AMD EPYC).", "r²SCAN single point with exchange couplings (30 atoms, 324 k-points, spin-polarised): 38 min on 32 vCPUs (AMD EPYC).", "UppASD, classical Heisenberg Monte Carlo temperature scan with the model's ground state (4 spins and 196 couplings per cell, supercells of some thousands of spins): 35 s on 16 vCPUs (Intel Xeon).", "Together these used 21 vCPU-hours."]}}